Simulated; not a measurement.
{"formula": "HfIrAs", "space_group": "F-43m", "property": "plasma frequency and Fermi velocity", "method": {"name": "r²SCAN", "program": "The DFT code and BoltzTraP2 26.3.1", "known_error": "In our tests on 28 metals, its plasma frequencies missed the measured ones by 13% in the median and were mostly too high, most of all in the magnets Fe and FeSn, at 1.7 and 2.6 times the measured."}, "caution": "Some of these results are doubtful; see the notes after them.", "structure": {"cell": {"a": 6.098}, "sites": [["Hf", "4a", 0, 0, 0], ["Ir", "4c", 0.25, 0.25, 0.25], ["As", "4b", 0.5, 0.5, 0.5]], "relaxed_in": "r²SCAN", "starting_structure": "a calculated one from the Alexandria database"}, "values": {"plasma_frequency_eV": null, "rms_fermi_velocity_1e5_m_per_s": null, "resistivity_times_mean_free_path_1e-16_ohm_m2": null}, "ground_state": {"method": "r²SCAN", "program": "dft", "energy_above_hull_meV_per_atom": 0, "magnetic_order": "none"}, "notes_on_the_results": {"notes": ["BoltzTraP2 interpolated the bands from 286 irreducible k-points. The sums over the Fermi surface are at 300 K, without spin–orbit coupling. The plasma frequency is Drude's, unscreened. All electrons are taken to have one mean free path λ, which isn't calculated. Correlations that make electrons heavier are left out. The figures below failed a check, so they are only a guide, and aren't given as values.", "The plasma frequency is 0.22 eV in all directions. The root-mean-square velocity is 3.11 × 10⁵ m/s. On their own k-mesh, these sums have 0.004 states per eV and atom at the Fermi level.", "The resistivity times λ is 3700 × 10⁻¹⁶ Ω m² in all directions. A product of over 999 isn't given as a value, since it is only rough, and the k-mesh's noise can make it far too low.", "With under 0.02 states per eV and atom at the Fermi level the sums are unsure, since the k-meshes may miss or misjudge such small pockets of carriers. The valence and conduction bands overlap by next to nothing, if at all, so the number of carriers depends strongly on the temperature.", "The remaining notes are on the crystal's structure and ground state.", "The ground state's bands, in r²SCAN, touch or overlap only slightly, and that functional can close a real gap."]}, "run_times": {"this_property": ["r²SCAN single point with band energies, 5 runs (3 atoms, 9×9×9 k-mesh): from 8 s (bands at 56 k-points) to 10 s (bands at 320 k-points) on 4 vCPUs (AMD EPYC), summing to 46 s.", "BoltzTraP2, band interpolation and Boltzmann transport, 3 runs (3 atoms, 4 bands): from 4 s (56 irreducible k-points) to 8 s (120 irreducible k-points) on 4 vCPUs (Intel Xeon), summing to 18 s.", "Together these used 4.3 vCPU-minutes."]}}